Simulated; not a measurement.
{"formula": "CsNa2Cd2F7", "space_group": "I4/mmm", "property": "relaxed structure and formation energy", "method": {"name": "r²SCAN", "program": "dft", "known_error": "On oxides and halides in our tests, it missed measured formation enthalpies by 0.07 eV per atom and volumes by 1% on average. Its competing phases and elements may have used any of our builds. Put on one zero, their energies agreed within 0.13 meV per atom in nine of ten, but about one magnetic run in fifty ended in another state."}, "notes": ["A learned potential took the relaxation's first steps, and DFT finished it. No distortion of lower symmetry was looked for, except any that an order of spins or orbitals brings, so the crystal may be unstable against one.", "The hull is built from a list of measured and predicted phases of these elements, in the same method. Most of those were relaxed by a learned potential and then loosely by DFT, which in a few left the potential's cell as it was.", "A label such as F1 counts that element's sites, in the structure's order.", "The formation energy is relative to bcc Cs, bcc Na, hcp Cd and F₂ molecules.", "Our list of phases has no other structure of this formula, so none was compared.", "The gap of a halide in r²SCAN is typically 25 to 35% too narrow, by our tests."], "values": {"formation_energy_eV_per_atom": -2.724, "energy_above_hull_meV_per_atom": 21, "cohesive_energy_eV_per_atom": 3.65, "band_gap_eV": 4.23, "gap_is_direct": false, "least_direct_gap_eV": 5.49, "density_g_per_cm3": 4.71, "volume_Å3_per_atom": 15.76, "magnetic_order": "none", "dimensions_of_bonding": 3, "is_polar": false, "nearest_neighbours_Å": {"Cd–F": 2.2, "Na–F": 2.26, "Cs–F": 3.18}, "neighbours": {"Cs": "12 F (4 at 3.18 and 8 at 3.22 Å) [CsF₁₂ cuboctahedron]", "Na": "6 F (4 at 2.26 and 2 at 2.39 Å) [NaF₆ octahedron, angles 83 to 97°]", "Cd": "6 F (1 at 2.20, 1 at 2.21 and 4 at 2.25 Å) [CdF₆ octahedron]", "F1": "2 Cd at 2.20 Å (180° apart) and 4 Cs at 3.18 Å", "F2": "1 Cd at 2.21 Å and 4 Na at 2.26 Å", "F3": "2 Cd at 2.25 Å, 1 Na at 2.39 Å and 2 Cs at 3.22 Å"}, "shortest_distances_of_other_pairs_Å": {"Na–Na": 3.18, "Na–Cd": 3.35, "Cs–Cd": 3.86}, "lowest_mixture_of_other_formulas": [{"formula": "CsCdF3", "space_group": "Pm-3m", "share_of_atoms": 0.417, "formation_energy_eV_per_atom": -2.729, "structure_is_from": "the Materials Project"}, {"formula": "NaF", "space_group": "Fm-3m", "share_of_atoms": 0.333, "formation_energy_eV_per_atom": -2.951, "structure_is_from": "the Materials Project"}, {"formula": "CdF2", "space_group": "Fm-3m", "share_of_atoms": 0.25, "formation_energy_eV_per_atom": -2.495, "structure_is_from": "the Materials Project"}], "energy_above_that_mixture_meV_per_atom": 21}, "structure": {"cell": {"a": 4.492, "c": 18.754}, "sites": [["Cs", "2a", 0, 0, 0], ["Na", "4d", 0, 0.5, 0.25], ["Cd", "4e", 0, 0, 0.3826], ["F", "2b", 0, 0, 0.5], ["F", "4e", 0, 0, 0.2646], ["F", "8g", 0, 0.5, 0.1227]], "relaxed_in": "r²SCAN", "before_relaxation": {"source": "a calculated one from the Alexandria database", "space_group": "I4/mmm", "cell": {"a": 4.571, "c": 19.208}, "sites": [["Cs", "2a", 0, 0, 0], ["Na", "4d", 0, 0.5, 0.25], ["Cd", "4e", 0, 0, 0.3833], ["F", "2b", 0, 0, 0.5], ["F", "4e", 0, 0, 0.2662], ["F", "8g", 0, 0.5, 0.1219]]}}, "notes_on_the_results": {"notes": ["Through its 6 F, Na shares edges with 4 Na and 4 Cd, and corners with 4 Na (Na–F–Na 166°). Through its 6 F, Cd shares edges with 4 Na, and corners with 5 Cd (Cd–F–Cd 175 to 180°). That count leaves out Cs.", "No moments survive from a start with parallel spins.", "The band gap is indirect, from the zone-boundary point k = (0.5, 0.5, 0) to Γ. The least direct gap lies at Γ. Here k is in the reciprocal axes of the conventional cell."]}, "run_times": {"relaxation_and_ground_state": ["The learned potential PET-MAD, first guess at the structure, which DFT may not use (12 atoms): 16 s on 4 vCPUs (AMD EPYC).", "r²SCAN single point, 2 runs (12 atoms): 5 s (243 k-points) and 10 s (75 k-points, spin-polarised) on 4 vCPUs.", "r²SCAN relaxation (12 atoms, 75 k-points, 5 steps): 6 s on 4 vCPUs (AMD EPYC).", "r²SCAN single point with band energies, 2 runs (12 atoms, 75 k-points): 4 s (bands at 18 k-points) and 6 s (bands at 50 k-points) on 4 vCPUs (AMD EPYC).", "Together these used 3.1 vCPU-minutes."]}}